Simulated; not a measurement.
{"formula": "In2AlCrO6", "space_group": "R3", "property": "effective masses", "method": {"name": "r²SCAN+U without spin–orbit coupling or phonons, as the bare bands' conductivity masses, averaged over each edge's carriers at 300 K", "program": "The DFT code and BoltzTraP2 26.3.1"}, "notes": ["A carrier's mass is the harmonic mean over directions.", "The distance to the next band is the least at one k-point, among the states within 0.1 eV of the edge.", "A density-of-states mass is that of one band with both spins which would hold as many carriers.", "Spin–orbit coupling on its heavy atoms can change the masses markedly.", "The moments are held in their order, which a real crystal may have lost at 300 K. Another order, even of nearly the same energy, can halve or double a heavy mass.", "These masses can depend strongly on the U, and with the same U two codes differed by a quarter in one of our tests. Real carriers in such a crystal may hop as small polarons, which are left out.", "Coordinates of k are in the reciprocal axes of the conventional cell.", "The remaining notes are on the crystal's structure and ground state.", "In our tests on oxides, the gap in r²SCAN with a U missed measured ones by 0.5 eV on average, and was about as often too wide as too narrow.", "r²SCAN+U can choose the wrong magnetic order, or give one to a crystal that really has none."], "caution": "Some of these results are doubtful; see the notes after them.", "values": {"electron_mass_mₑ": 0.36, "electron_masses_by_direction_mₑ": {"in the ab plane": 0.35, "along c": 0.37}, "electron_density_of_states_mass_mₑ": 0.24, "effective_density_of_conduction_states_at_300_K_per_cm3": 2.9e+18, "conduction_bottom_at": "Γ", "distance_to_the_next_conduction_band_of_its_spin_eV": 1.49, "distance_to_the_conduction_bottom_of_the_other_spin_eV": 0.06, "hole_mass_mₑ": 3.5, "hole_masses_by_direction_mₑ": {"in the ab plane": 3.5, "along c": 3.4}, "hole_density_of_states_mass_mₑ": 4.9, "effective_density_of_valence_states_at_300_K_per_cm3": 2.7e+20, "valence_top_at": "zone-boundary point k = (0, 0.5, 1)", "distance_to_the_next_valence_band_of_its_spin_eV": 0.1, "distance_to_the_valence_top_of_the_other_spin_eV": 0.99}, "structure": {"cell": {"a": 5.201, "c": 13.564}, "sites": [["In", "3a", 0, 0, 0], ["In", "3a", 0, 0, 0.5], ["Al", "3a", 0, 0, 0.2175], ["Cr", "3a", 0, 0, 0.7161], ["O", "9b", 0.0572, 0.3388, 0.2875], ["O", "9b", 0.0652, 0.7106, 0.7908]], "relaxed_in": "r²SCAN+U (U = 1 eV on Cr)", "starting_structure": "a calculated one from the Alexandria database"}, "ground_state": {"method": "r²SCAN+U", "program": "dft", "energy_above_hull_meV_per_atom": 53, "magnetic_order": "ferromagnetic", "kind_of_order_is_decided_in_this_method": false}, "notes_on_the_results": {"notes": ["The remaining notes are on the crystal's structure and ground state.", "The magnetic order is undecided, since the lowest states are too close to rank with confidence.", "The gap depends on the order: in r²SCAN+U and on the same k-points, another state, with opposed spins and no net moment, has a gap that is 0.16 eV wider."], "on_the_method": {"known_error": "We have no test on magnets or on bands as narrow as its holes', whose masses depend strongly on the functional and the U, and whose real carriers often hop as small polarons."}}, "run_times": {"this_property": ["r²SCAN+U single point with band energies, 5 runs (10 atoms, 8×8×8 k-mesh, spin-polarised): from 17 s (bands at 90 k-points) to 28 s (bands at 320 k-points) on 16 vCPUs (AMD EPYC), summing to 1.9 min.", "BoltzTraP2, band interpolation and Boltzmann transport (10 atoms, 5 bands, 466 irreducible k-points): 12 s on 4 vCPUs (AMD EPYC).", "Together these used 30 vCPU-minutes."]}}